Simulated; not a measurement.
{"material": "amorphous SiO₂/largely crystalline HfO₂ with an oxide layer of 50% Ga and 50% Sn", "family": "dipole layers between amorphous silica and largely crystalline hafnia", "design": {"dopant": "Sn", "codopant": "Ga", "share": 50}, "added_cations_1e14_per_cm2": {"Ga": 3.63, "Sn": 3.63}, "method": "Learned potentials made this structure. NEP89 quenched the two films, and PET-MAD relaxed them, and then, with every mass set to 25 u, melted the middle of the stack at 5000 K, held it at 3200 K for 4.5 ps, cooled it to 1400 K in 9 ps and then to 100 K, and relaxed it. r²SCAN at 500 eV (PAW, Γ point, dipole correction) then relaxed it for up to 12 steps, towards 0.12 eV/Å. Atoms tagged 0 stayed where the potentials put them, and those tagged 2 moved as one body. The undoped stacks' and crystalline oxides' values were calculated beforehand in the DFT code, with the same PAW files. A threshold shift is the vacuum step of a blank, which is the same stack with a layer of HfO₂, less this stack's.", "check_against_measurements": "This method missed its check: for six elements, differences between mean shifts were 0.32 V off, where 0.25 was allowed and predicting no change gives 0.44. That supports a large change's direction, and not its size. The other quantities are unchecked. No measured shift was compared for Ga. No measured shift was compared for Sn.", "limits": "There is no silicon channel, gate metal or fixed charge, and the layer was put at the interface by hand. The potentials have no explicit long-range electrostatics. PET-MAD's energies favour large dipoles more than r²SCAN's do, so it probably exaggerates differences between layers. The slab's free faces can set its gap. The melt's height is fixed by an assumed volume for each oxide, which the added thickness mostly repeats.", "note": "This is one small glass. Its step scatters from glass to glass by 0.6 to 1.2 V, depending on the layer, so only the mean of many is a prediction. A state's shares are as the DFT code divides it among the atoms, and another division would give other shares.", "zero_of_the_shifts": "The blank only adds HfO₂ to HfO₂, which should shift nothing, yet its vacuum step lies 0.26 ± 0.05 V from that of the stack with no layer, for an unknown cause. So the zero of these shifts is unsure by about that much, and those from the blank were mostly more negative than the measured ones.", "threshold_shift_of_all_cells_V": {"mean": 0.035, "standard_error": 0.071, "cells": 122, "mean_from_the_stack_with_no_layer": 0.296}, "r2SCAN": {"vacuum_step_hafnia_less_silica_eV": -2.234, "slab_gap_eV": 3.18, "highest_filled_state_shares": {"Si": 0.01, "O": 0.94, "Hf": 0.0, "Sn": 0.0, "Ga": 0.05}, "lowest_empty_state_shares": {"Si": 0.02, "O": 0.57, "Hf": 0.08, "Sn": 0.29, "Ga": 0.04}, "threshold_shift_V": 0.321, "largest_force_left_eV_per_angstrom": 0.112, "dopants": {"Ga": {"effective_coordination_number": 3.74, "oxygen_bond_angstrom": 1.83, "share_of_its_oxygens_on_Si": 0.5, "share_of_its_oxygens_on_Hf": 0.25}, "Sn": {"effective_coordination_number": 4.54, "oxygen_bond_angstrom": 1.993, "share_of_its_oxygens_on_Si": 0.53, "share_of_its_oxygens_on_Hf": 0.27}}, "Si_O_Si_bridges": 41, "oxygens_on_one_Si": 14, "O_O_bonds": 0}, "structure_from_the_learned_potentials": {"cell_angstrom": [10.5, 10.5, 29.0], "elements": "Si Si O O O O Si Si O Si Si Si O O Si O O O O O Si Si Si O Si Si O O Si Si O Si O O O O O Si Si O O O O O O O O O O O Si O Si O O O Si O O O Si O O O O O O O O Si Si O O O O O O O O Hf Hf O Hf Hf O O Hf O O Hf Hf O O O Hf O O O O O O O Hf O O Hf Hf Hf Hf O O Hf Hf O O O Hf Hf O O O O O O Hf O O Hf Hf O O O O Hf O O Hf O O O Hf O Hf O Sn O Sn O Sn O O O O Ga Ga Sn Ga O O O O O O O Ga O", "tags": "0101000101110111110101010110000011101111000110111011010110100001100110101222221122222221122112121212111111122221122122211121221212122111112211111111111111111111111111", "positions_angstrom": [[0.085, 1.847, 6.303], [0.9, 7.941, 9.226], [5.733, 1.923, 8.965], [1.852, 4.874, 10.915], [9.48, 2.924, 5.672], [9.494, 8.159, 6.243], [8.336, 3.964, 6.299], [9.96, 8.91, 11.578], [6.788, 7.422, 6.013], [3.449, 4.411, 11.005], [6.862, 1.95, 10.123], [5.25, 0.059, 15.848], [6.843, 3.628, 5.724], [3.146, 7.363, 11.94], [4.188, 8.462, 11.292], [1.366, 6.567, 13.885], [5.542, 8.365, 12.195], [0.799, 8.664, 10.671], [8.656, 5.58, 6.194], [8.365, 4.232, 14.379], [0.212, 9.227, 6.594], [0.395, 4.087, 11.266], [4.4, 2.756, 8.57], [6.976, 5.322, 12.5], [8.275, 7.118, 6.675], [8.72, 6.867, 9.708], [8.805, 7.886, 10.964], [4.267, 8.167, 5.232], [3.259, 9.254, 5.982], [3.869, 7.798, 8.35], [1.657, 8.867, 5.87], [5.261, 3.991, 5.985], [0.275, 2.812, 14.976], [7.614, 5.726, 10.077], [9.322, 10.395, 11.389], [4.216, 2.88, 5.36], [6.271, 7.85, 14.635], [8.487, 5.304, 13.135], [6.158, 9.0, 13.525], [3.592, 3.271, 9.857], [1.594, 2.156, 5.754], [10.28, 0.24, 6.107], [2.362, 7.375, 8.778], [4.61, 8.089, 9.764], [10.359, 8.803, 13.115], [8.092, 7.309, 8.295], [8.316, 1.688, 9.455], [3.63, 3.838, 12.526], [6.712, 3.409, 10.784], [3.715, 9.208, 7.552], [6.491, 4.988, 10.988], [8.697, 6.705, 13.86], [5.203, 6.975, 5.911], [5.625, 3.957, 15.105], [8.313, 3.641, 7.879], [8.471, 1.628, 13.227], [8.073, 0.42, 12.276], [0.012, 2.103, 7.904], [10.318, 6.688, 9.27], [4.516, 6.73, 7.35], [3.172, 1.799, 6.031], [5.078, 5.465, 5.285], [3.427, 1.845, 7.642], [3.909, 6.594, 14.344], [10.106, 3.621, 9.915], [3.462, 0.288, 5.474], [4.916, 3.97, 7.597], [9.736, 4.95, 12.119], [6.814, 0.845, 11.305], [9.313, 2.744, 8.773], [2.724, 7.391, 13.532], [0.502, 9.185, 8.212], [0.226, 7.869, 18.125], [4.37, 4.223, 21.956], [1.893, 2.468, 23.713], [4.702, 5.973, 23.767], [9.952, 2.466, 23.768], [1.893, 5.97, 23.714], [6.662, 9.971, 16.419], [9.487, 6.221, 18.023], [3.259, 9.47, 22.24], [7.142, 9.472, 23.712], [5.847, 7.719, 23.342], [0.595, 4.215, 23.343], [4.369, 0.721, 21.956], [1.842, 7.721, 21.755], [0.594, 7.716, 23.342], [8.33, 0.693, 18.256], [5.528, 7.572, 18.013], [0.598, 0.716, 23.343], [8.51, 9.469, 22.24], [0.444, 2.468, 19.882], [2.976, 5.9, 20.11], [9.622, 0.717, 21.955], [4.287, 2.451, 18.12], [7.092, 7.716, 21.755], [0.336, 0.697, 18.028], [1.893, 9.468, 23.713], [2.956, 9.355, 20.061], [7.144, 5.972, 23.715], [0.644, 3.663, 17.701], [3.272, 0.708, 18.33], [7.038, 4.282, 19.618], [3.016, 2.519, 20.047], [5.782, 2.329, 19.423], [1.561, 7.646, 19.65], [1.664, 4.112, 19.54], [3.258, 5.972, 22.241], [5.844, 0.719, 23.343], [4.701, 9.469, 23.767], [7.14, 2.468, 23.712], [4.115, 9.211, 18.298], [9.647, 9.568, 18.477], [9.952, 5.967, 23.765], [1.842, 4.219, 21.757], [2.981, 7.509, 18.176], [8.509, 2.466, 22.241], [8.509, 5.967, 22.24], [4.699, 2.473, 23.768], [8.253, 9.449, 20.149], [9.339, 8.662, 15.949], [5.205, 10.276, 14.166], [9.62, 4.215, 21.956], [8.244, 2.515, 20.085], [3.259, 2.472, 22.24], [7.092, 0.718, 21.756], [2.885, 1.383, 14.04], [5.844, 4.22, 23.344], [9.559, 2.395, 18.319], [7.089, 4.221, 21.757], [8.213, 6.093, 19.989], [1.842, 0.722, 21.755], [9.62, 7.718, 21.953], [6.838, 7.74, 19.666], [8.178, 7.999, 18.146], [3.22, 4.23, 18.067], [6.997, 0.709, 19.703], [5.702, 5.92, 19.976], [4.37, 7.721, 21.954], [9.952, 9.467, 23.767], [1.687, 0.741, 19.635], [0.463, 5.798, 19.478], [4.33, 5.926, 18.534], [5.737, 9.632, 19.507], [7.205, 4.289, 16.196], [8.556, 4.286, 18.249], [4.116, 4.692, 14.225], [0.481, 9.518, 19.97], [10.3, 7.516, 14.613], [4.075, 9.611, 16.401], [5.077, 1.554, 16.492], [3.627, 9.958, 11.526], [2.436, 3.995, 15.016], [9.024, 2.494, 14.64], [3.287, 10.371, 13.264], [7.397, 8.119, 16.189], [0.882, 4.295, 15.976], [10.491, 5.897, 16.209], [0.825, 2.844, 12.182], [2.609, 8.892, 14.063], [7.568, 9.686, 13.209], [7.765, 6.145, 16.621], [4.87, 5.305, 10.791], [8.338, 2.614, 16.376], [1.71, 2.653, 13.735], [5.832, 4.386, 17.862]]}, "structure_after_r2SCAN": {"cell_angstrom": [10.5, 10.5, 29.0], "elements": "Si Si O O O O Si Si O Si Si Si O O Si O O O O O Si Si Si O Si Si O O Si Si O Si O O O O O Si Si O O O O O O O O O O O Si O Si O O O Si O O O Si O O O O O O O O Si Si O O O O O O O O Hf Hf O Hf Hf O O Hf O O Hf Hf O O O Hf O O O O O O O Hf O O Hf Hf Hf Hf O O Hf Hf O O O Hf Hf O O O O O O Hf O O Hf Hf O O O O Hf O O Hf O O O Hf O Hf O Sn O Sn O Sn O O O O Ga Ga Sn Ga O O O O O O O Ga O", "tags": "0101000101110111110101010110000011101111000110111011010110100001100110101222221122222221122112121212111111122221122122211121221212122111112211111111111111111111111111", "positions_angstrom": [[0.085, 1.847, 6.303], [0.898, 7.919, 9.192], [5.733, 1.923, 8.965], [1.909, 4.835, 10.945], [9.48, 2.924, 5.672], [9.494, 8.159, 6.243], [8.336, 3.964, 6.299], [10.015, 8.809, 11.567], [6.788, 7.422, 6.013], [3.499, 4.359, 11.021], [6.873, 1.885, 10.11], [5.475, -0.251, 15.822], [6.843, 3.628, 5.724], [3.267, 7.216, 11.923], [4.284, 8.341, 11.281], [1.527, 6.338, 13.818], [5.669, 8.195, 12.127], [0.847, 8.579, 10.664], [8.656, 5.58, 6.194], [8.516, 4.05, 14.333], [0.212, 9.227, 6.594], [0.464, 4.019, 11.249], [4.4, 2.756, 8.57], [7.099, 5.253, 12.519], [8.275, 7.118, 6.675], [8.739, 6.81, 9.681], [8.852, 7.78, 10.979], [4.267, 8.167, 5.232], [3.259, 9.254, 5.982], [3.869, 7.798, 8.35], [1.657, 8.867, 5.87], [5.261, 3.991, 5.985], [0.46, 2.598, 14.863], [7.66, 5.641, 10.06], [9.389, 10.292, 11.35], [4.216, 2.88, 5.36], [6.47, 7.619, 14.532], [8.606, 5.192, 13.154], [6.308, 8.798, 13.458], [3.599, 3.248, 9.859], [1.594, 2.156, 5.754], [10.28, 0.24, 6.107], [2.362, 7.375, 8.778], [4.657, 8.031, 9.738], [10.442, 8.679, 13.099], [8.092, 7.309, 8.295], [8.334, 1.668, 9.445], [3.66, 3.686, 12.512], [6.771, 3.314, 10.853], [3.715, 9.208, 7.552], [6.576, 4.903, 11.014], [8.859, 6.555, 13.96], [5.203, 6.975, 5.911], [5.769, 3.732, 15.074], [8.313, 3.641, 7.879], [8.474, 1.547, 13.123], [8.11, 0.308, 12.196], [0.012, 2.103, 7.904], [10.328, 6.654, 9.217], [4.516, 6.73, 7.35], [3.172, 1.799, 6.031], [5.078, 5.465, 5.285], [3.427, 1.845, 7.642], [4.085, 6.405, 14.296], [10.121, 3.613, 9.914], [3.462, 0.288, 5.474], [4.916, 3.97, 7.597], [9.848, 4.898, 12.132], [6.841, 0.712, 11.234], [9.313, 2.744, 8.773], [2.88, 7.19, 13.512], [0.502, 9.185, 8.212], [0.449, 7.52, 18.067], [4.612, 3.888, 21.874], [2.135, 2.133, 23.632], [4.944, 5.638, 23.686], [10.194, 2.131, 23.686], [2.135, 5.636, 23.632], [6.88, 9.623, 16.362], [9.701, 5.894, 17.956], [3.501, 9.135, 22.159], [7.384, 9.137, 23.63], [6.089, 7.384, 23.26], [0.837, 3.88, 23.261], [4.611, 0.386, 21.875], [2.084, 7.386, 21.673], [0.836, 7.382, 23.26], [8.567, 0.371, 18.15], [5.74, 7.235, 17.973], [0.84, 0.381, 23.262], [8.752, 9.134, 22.158], [0.683, 2.132, 19.798], [3.215, 5.569, 20.042], [9.864, 0.382, 21.874], [4.523, 2.13, 18.078], [7.334, 7.382, 21.673], [0.585, 0.377, 17.928], [2.135, 9.133, 23.632], [3.205, 9.014, 19.997], [7.386, 5.637, 23.633], [0.874, 3.335, 17.623], [3.516, 0.378, 18.284], [7.282, 3.939, 19.545], [3.262, 2.2, 19.975], [6.032, 1.986, 19.362], [1.79, 7.31, 19.568], [1.893, 3.781, 19.458], [3.5, 5.637, 22.159], [6.086, 0.384, 23.261], [4.943, 9.134, 23.686], [7.382, 2.133, 23.63], [4.354, 8.869, 18.244], [9.892, 9.24, 18.342], [10.194, 5.632, 23.684], [2.084, 3.884, 21.676], [3.202, 7.172, 18.102], [8.751, 2.131, 22.16], [8.751, 5.632, 22.158], [4.941, 2.138, 23.687], [8.511, 9.119, 20.061], [9.591, 8.442, 15.945], [5.344, 10.029, 14.146], [9.862, 3.88, 21.875], [8.497, 2.175, 20.003], [3.501, 2.137, 22.158], [7.334, 0.384, 21.674], [2.985, 1.204, 14.008], [6.086, 3.886, 23.262], [9.798, 2.062, 18.222], [7.331, 3.886, 21.676], [8.452, 5.766, 19.91], [2.084, 0.387, 21.674], [9.862, 7.383, 21.872], [7.081, 7.409, 19.582], [8.397, 7.687, 18.053], [3.452, 3.904, 18.0], [7.255, 0.37, 19.619], [5.947, 5.572, 19.908], [4.612, 7.386, 21.872], [10.194, 9.132, 23.685], [1.915, 0.408, 19.547], [0.699, 5.461, 19.412], [4.559, 5.593, 18.48], [5.99, 9.304, 19.43], [7.385, 3.982, 16.138], [8.789, 3.953, 18.177], [4.292, 4.502, 14.188], [0.731, 9.193, 19.854], [10.538, 7.363, 14.554], [4.287, 9.312, 16.359], [5.337, 1.243, 16.463], [3.706, 9.81, 11.583], [2.63, 3.804, 14.979], [9.22, 2.307, 14.508], [3.406, 10.156, 13.335], [7.655, 7.793, 16.059], [1.067, 4.025, 15.92], [10.669, 5.609, 16.161], [0.896, 2.743, 12.122], [2.684, 8.666, 14.105], [7.678, 9.554, 13.142], [7.923, 5.837, 16.595], [4.948, 5.214, 10.867], [8.544, 2.33, 16.264], [1.906, 2.529, 13.6], [6.064, 4.032, 17.805]]}, "run_times": ["melt and quench of 2 cells with the learned potential PET-MAD, 64 runs (166 atoms): 2,485 to 5,979 s each on 4 vCPUs (AMD EPYC, Intel Xeon).", "r²SCAN relaxation, 128 runs (166 atoms): 150 to 1,558 s each on 16 vCPUs (AMD EPYC, Intel Xeon).", "HSE06 single point, 4 runs (166 atoms): 434 to 637 s each on 16 vCPUs (AMD EPYC)."]}